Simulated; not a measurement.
{"formula": "In2S3", "space_group": "P2_1/m", "property": "band gap under pressure", "method": {"name": "r²SCAN, from cells of slightly less and more volume with the shape and atoms relaxed, at 0 K", "program": "dft", "known_error": "In our tests of r²SCAN on nine mostly stiff crystals without moments, the gap's dE/d ln V was on average 1.0 eV from the measured one and its dE/dP 7 meV per GPa, though a soft crystal's error per GPa can be many times that."}, "notes": ["The remaining notes are on the crystal's structure and ground state.", "The gap in r²SCAN is typically 20 to 30% too narrow, by our tests."], "caution": "Some of these results are doubtful; see the notes after them.", "values": {"gap_slope_with_pressure_meV_per_GPa": 5.3, "gap_slope_with_log_volume_eV": -0.13, "least_direct_gap_slope_with_log_volume_eV": null, "hydrostatic_bulk_modulus_GPa": 24.2}, "measured": ["Measured on In2S3 (I41/amd): bulk modulus 63 GPa (powder, high-pressure X-ray diffraction).", "Measured on In2S3 (I41/amd): bulk modulus 57 GPa (powder, 300 K, synchrotron X-ray diffraction in a diamond anvil cell).", "Measured on In2S3 (spinel, Fd-3m): pressure slope of the gap 76 meV/GPa (298 K, indirect gap, optical absorption)."], "structure": {"cell": {"a": 6.588, "b": 3.945, "c": 11.343, "beta": 120.45}, "sites": [["In", "2e", 0.2231, 0.25, 0.121], ["In", "2e", 0.2068, 0.25, 0.4838], ["S", "2e", 0.4656, 0.25, 0.3665], ["S", "2e", 0.7715, 0.25, 0.013], ["S", "2e", 1.0566, 0.25, 0.6538]], "relaxed_in": "r²SCAN", "starting_structure": "a calculated one from the Open Quantum Materials Database"}, "ground_state": {"method": "r²SCAN", "program": "dft", "energy_above_hull_meV_per_atom": 35, "band_gap_eV": 1.83, "magnetic_order": "none"}, "notes_on_the_results": {"notes": ["With 2% less and more volume (steps of 0.02 in ln V), and the shape and atoms relaxed, the pressure changes by +0.46 and −0.51 GPa, which is a bulk modulus of 24.2 GPa. Each 1% of volume changes a by 0.51%, b by 0.00% and c by 1.49%, and the angles too.", "The r²SCAN gap changes by 0 meV when squeezed and by −5 meV when stretched, so dE/d ln V is −0.13 eV and dE/dP is 5.3 meV per GPa. The two sides differ, so that slope is rough.", "The least direct gap changes by −10 meV when squeezed and by +22 meV when stretched. Those make no single slope. The squeezed side alone gives a dE/d ln V of 0.52 eV and the stretched side 1.09, and neither counts as a result.", "A slope of under 1 eV in the volume is within the method's error, so even its sign is unsure.", "The remaining notes are on the crystal's structure and ground state.", "The crystal's relaxation moved far from the starting structure.", "The crystal lies 35 meV per atom above another structure of this formula, a measured one (COD 4000813) in space group I4_1/amd."]}, "run_times": {"this_property": ["r²SCAN relaxation in a fixed cell, 9 runs (10 atoms, 150 k-points): from 7 s (4 steps) to 19 s (5 steps) on 16 vCPUs, summing to 1.8 min.", "r²SCAN single point with band energies, 3 runs (10 atoms, 36 k-points): from 16 s (bands at 49 k-points) to 16 s (bands at 45 k-points) on 4 vCPUs (Intel Xeon), summing to 48 s.", "Together these used 33 vCPU-minutes."]}}